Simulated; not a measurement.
{"formula": "YAgSe2", "space_group": "P2_12_12_1", "property": "electric field gradients and quadrupole couplings", "method": {"name": "r²SCAN", "program": "dft", "known_error": "In our tests on 74 crystals, 83 quadrupole couplings of various elements lay typically 10% from the measured ones, and within 25% four times in five, though small ones can be far off."}, "notes": ["The gradients are for atoms at rest. Vzz is the tensor's principal value of largest size. A site's number counts its element's sites in the structure's order.", "The remaining notes are on the crystal's structure and ground state.", "A real form can lie above another if it is made at high pressure or temperature. DFT can also misrank two forms, as r²SCAN puts rutile above anatase, and hcp Co above bcc.", "r²SCAN puts Cu's and Ag's filled d levels too high, so such a compound's gap is typically 0.6 to 1.1 eV too narrow, and can close."], "caution": "Some of these results are doubtful; see the notes after them.", "structure": {"cell": {"a": 4.243, "b": 6.821, "c": 13.787}, "sites": [["Ag", "4a", 0.005, 0.2051, 0.3743], ["Y", "4a", 0.2302, 0.7055, 0.3725], ["Se", "4a", 0.2305, 0.5905, 0.7262], ["Se", "4a", 0.2349, 0.991, 0.5258]], "relaxed_in": "r²SCAN", "starting_structure": "a calculated one from the Materials Project"}, "values": {"sites": {"Ag": {"Vzz_1e21_V_per_m2": 6.49, "asymmetry": 0.15, "Vzz_axis": "at 67° to its shortest bond (to Se)"}, "Y": {"Vzz_1e21_V_per_m2": -0.92, "asymmetry": 0.95}, "Se1": {"Vzz_1e21_V_per_m2": 9.41, "asymmetry": 0.54}, "Se2": {"Vzz_1e21_V_per_m2": -6.9, "asymmetry": 0.29}}}, "ground_state": {"method": "r²SCAN", "program": "dft", "energy_above_hull_meV_per_atom": 10, "magnetic_order": "none"}, "notes_on_the_results": {"notes": ["Among the atoms of Ag, Vzz lies along 4 different directions.", "By Löwdin's projections, Ag's d orbitals hold 9.90 electrons, and dxy + dx²−y² − (dxz + dyz)/2 − dz² is −0.02, with z along the axis of Vzz. These counts move charge from anions to cations, so they compare only between sites with like neighbours, and to about 0.03 electron. A positive imbalance makes Vzz more positive, but uneven p orbitals, which aren't counted, often outweigh it.", "Where the asymmetry is near 1, Vzz's sign and axis say little.", "The remaining notes are on the crystal's structure and ground state.", "The crystal lies 10 meV per atom above another structure of this formula, one built by analogy with a form of YAgTe₂, in space group P-42_1m."]}, "run_times": {"this_property": ["r²SCAN single point with electric field gradients (16 atoms, 96 k-points): 36 s on 4 vCPUs (AMD EPYC).", "r²SCAN single point (16 atoms, 96 k-points): 63 s on 4 vCPUs (AMD EPYC).", "Together these used 6.6 vCPU-minutes."]}}